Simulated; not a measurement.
{"formula": "NaY(SO4)2", "space_group": "P2_1/m", "property": "band gap", "method": {"name": "HSE06, without phonons or spin–orbit coupling, but for the values that name the coupling", "program": "dft"}, "notes": ["HSE06's band edges were sought on its k-mesh, at points where the ground state's bands lie at or near their edges, and where its own levels pointed to a narrower gap. So a place that symmetry doesn't fix is usually taken from those bands, and is only rough.", "Coordinates of k are in the reciprocal axes of the conventional cell."], "structure": {"cell": {"a": 4.671, "b": 6.898, "c": 9.527, "beta": 97.32}, "sites": [["Na", "2e", 0.1348, 0.25, 0.3457], ["Y", "2e", 0.1516, 0.25, 0.8188], ["S", "2e", 0.6398, 0.25, 0.0719], ["S", "2e", 0.6658, 0.25, 0.5867], ["O", "2e", 0.322, 0.25, 0.0651], ["O", "2e", 0.3616, 0.25, 0.6171], ["O", "2e", 0.6707, 0.25, 0.435], ["O", "2e", 0.7, 0.25, 0.9209], ["O", "4f", 0.1801, 0.5802, 0.3418], ["O", "4f", 0.2334, 0.5773, 0.8544]], "relaxed_in": "r²SCAN", "starting_structure": "a guess, made by putting other elements into another crystal's structure, and relaxing or resizing it with learned potentials"}, "values": {"band_gap_eV": 7.4, "gap_type": "indirect", "valence_top_at": "zone-boundary point k = (0.5, 0, 0)", "conduction_bottom_at": "zone-boundary point k = (0, 0.5, 0.5)", "least_direct_gap_eV": 7.55, "least_direct_gap_at": "near k = (0.5, 0.39, −0.01)", "band_gap_with_spin_orbit_eV": 7.4}, "ground_state": {"method": "r²SCAN", "program": "dft", "energy_above_hull_meV_per_atom": 0, "band_gap_eV": 6.12, "magnetic_order": "none"}, "notes_on_the_results": {"notes": ["Spin–orbit coupling doesn't change the gap in r²SCAN on this structure, and so is taken not to change HSE06's."], "on_the_method": {"known_error": "In our tests on 19 crystals other than halides to which it gave over 6 eV, HSE06 missed the measured gap, mostly an edge of absorption, by 0.65 eV on average, and was usually too narrow."}}, "run_times": {"this_property": ["HSE06 single point with band energies (24 atoms, 16 k-points, bands at 6 k-points): 14 s on 16 vCPUs (AMD EPYC).", "r²SCAN+SOC single point with band energies (24 atoms, 30 k-points, with a search for the band edges over many further k-points): 30 s on 16 vCPUs (Intel Xeon).", "Together these used 12 vCPU-minutes.", "Of these, the runs added for a study of the band edges with spin–orbit coupling (methods run: r²SCAN+SOC) used 8.0 vCPU-minutes.", "A calculation may also rest on runs that weren't added for it."]}}